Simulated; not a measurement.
{"formula": "ZnIn3AsTe4", "space_group": "P1", "property": "surface energy and band edges", "of": {"face": "(0 1 3)", "terminations": ["InTe2, with ZnIn2AsTe at 0.13 Å beneath it as cut", "Te, with ZnIn2AsTe at 0.19 Å beneath it as cut"]}, "method": {"name": "r²SCAN+rVV10 on a slab, with HSE06 for the band edges that are marked so", "program": "dft", "known_error": "In our tests on ten faces, ionisation energies were on average 0.4 eV off in HSE06 and 0.8 in r²SCAN, and up to 1.1 and 1.7 too low (MgO), and seven faces' affinities 0.3 and 0.4 eV off on average, and up to 0.9 and 1.2; the surface energy is untested."}, "notes": ["The band edges are the crystal's own, and leave out the face's states in the gap, which either side may hold.", "The cut breaks 3.0 In–Te (2.81 to 2.84 Å), 1.5 In–As (2.62 Å) and 1.5 Zn–Te (2.65 Å) bonds per nm², for the two new faces together.", "The slab's two sides differ, so its energy and stress are their means, and any pair of numbers is in the order of the terminations.", "The slab is bare and stoichiometric. A learned potential (PET-OMat) chose its cut and starting positions, from which r²SCAN+rVV10 relaxed it, with its middle held. A reconstruction may have been missed.", "The remaining notes are on the crystal's structure and ground state.", "Without spin–orbit coupling, a narrow gap in r²SCAN+rVV10 of a compound of Sb, Te, Hg or Tl can be too wide as well as too narrow.", "With spin–orbit coupling a gap in r²SCAN+rVV10 is usually too narrow, so it needn't be nearer the real one than the gap without."], "caution": "Some of these results are doubtful; see the notes after them.", "values": {"mean_surface_energy_J_per_m2": 0.53, "ionisation_energy_eV": [5.45, 5.42], "electron_affinity_eV": [4.32, 4.3], "ionisation_energy_hse06_eV": [5.64, 5.62], "electron_affinity_hse06_eV": [4.18, 4.15], "filled_surface_states_above_valence_top_eV": 0.12, "mean_tensile_surface_stress_averaged_over_directions_N_per_m": 0.2, "outer_atoms_move_out_from_slab_middle_A": [{"In": -0.53, "Te": 0.06}, {"Te": -0.03}]}, "structure": {"cell": {"a": 6.144, "b": 7.514, "c": 7.537, "alpha": 80.52, "beta": 65.92, "gamma": 65.89}, "sites": [["Zn", "1a", 0, 0, 0], ["In", "1a", 0.2187, 0.3897, 0.1859], ["In", "1a", 0.6089, 0.192, 0.6133], ["In", "1a", 0.7928, 0.5871, 0.8097], ["As", "1a", 0.6764, 0.2766, 0.9063], ["Te", "1a", 0.085, 0.062, 0.2972], ["Te", "1a", 0.2682, 0.5254, 0.493], ["Te", "1a", 0.4283, 0.8893, 0.685], ["Te", "1a", 0.8185, 0.7157, 0.127]], "relaxed_in": "r²SCAN+rVV10", "starting_structure": "a guess, made by putting other elements into another crystal's structure, and relaxing or resizing it with learned potentials", "slab": {"atoms": 72, "thickness_A": 17.4, "surface_cell": {"a": 6.14, "b": 21.71, "gamma": 90.0}}}, "ground_state": {"method": "r²SCAN+rVV10", "program": "dft", "energy_above_hull_meV_per_atom": 1, "magnetic_order": "none"}, "notes_on_the_results": {"notes": ["The values leave out spin–orbit coupling, which takes the crystal's gap from 1.12 to 0.89 eV, and can move both band edges.", "Another cut of this face, which the learned potential puts about as low or lower, wasn't calculated to the end or failed a check."]}, "run_times": {"this_property": ["The learned potential PET-OMat, first guess at the structure, which DFT may not use (9 atoms): 15 s on 4 vCPUs (AMD EPYC).", "The learned potential PET-OMat, screening and relaxations of candidate slabs, 6 runs (at most 128 atoms): from 43 s (1 face) to 4.3 min (18 faces) on 16 vCPUs, summing to 13 min.", "r²SCAN+rVV10 single point, 34 runs: from 17 s (18 atoms, 32 k-points) to 6.3 min (72 atoms, 32 k-points, cell with vacuum) on 16 vCPUs, summing to 55 min.", "r²SCAN+rVV10 single point, 6 runs (9 atoms): from 17 s (42 k-points) to 30 s (72 k-points) on 4 vCPUs (AMD EPYC), summing to 2.1 min.", "r²SCAN+rVV10 relaxation in a fixed cell, 4 runs (3 k-points, cell with vacuum): from 51 s (45 atoms, 6 steps) to 3.5 min (72 atoms, 5 steps) on 16 vCPUs (AMD EPYC), summing to 6.9 min.", "r²SCAN+rVV10 single point with band energies, 3 runs: from 10 s (9 atoms, 80 k-points, bands at 1 k-point) to 4.4 min (72 atoms, 6 k-points, bands at 17 k-points, cell with vacuum) on 16 vCPUs (AMD EPYC), summing to 6.7 min.", "r²SCAN+rVV10 single point with band energies (9 atoms, 36 k-points, bands at 1 k-point): 21 s on 4 vCPUs (AMD EPYC).", "HSE06 single point with band energies (9 atoms, 80 k-points, bands at 3 k-points): 30 s on 32 vCPUs (AMD EPYC).", "HSE06 single point, 2 runs (45 atoms, 2 k-points, cell with vacuum): 92 s to 3.0 min each on 16 vCPUs (AMD EPYC).", "Together these used 23 vCPU-hours.", "These runs were for 11 cuts of its faces together."]}}